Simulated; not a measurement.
{"formula": "Sc2AgSn", "space_group": "Fm-3m", "property": "a calculation that gave no result", "of": {"calculation": "magnetocrystalline anisotropy", "settings": {"functional": "r2SCAN", "self-consistent": false}}, "method": {"name": "magnetocrystalline anisotropy, for the crystal as relaxed in r²SCAN", "program": "dft"}, "notes": ["The remaining notes are on the crystal's structure and ground state.", "r²SCAN can give a metal moments that are too large, or that the real one lacks, and can choose the wrong order."], "structure": {"cell": {"a": 6.968}, "sites": [["Sc", "8c", 0.25, 0.25, 0.25], ["Ag", "4a", 0, 0, 0], ["Sn", "4b", 0.5, 0.5, 0.5]], "relaxed_in": "r²SCAN", "starting_structure": "a calculated one from the Alexandria database"}, "ground_state": {"method": "r²SCAN", "program": "dft", "energy_above_hull_meV_per_atom": 73, "magnetic_order": "ferromagnetic"}, "notes_on_the_results": {"notes": ["No orbital moments are given, since the spins' response to spin–orbit coupling could not be solved. By its cubic symmetry the crystal has no anisotropy of second order."]}, "run_times": {"this_calculation": ["r²SCAN single point with force-theorem magnetic anisotropy, stopped by an error (4 atoms, 432 k-points, spin-polarised): 9 s on 16 vCPUs (AMD EPYC)."]}}